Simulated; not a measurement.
{"formula": "KSnBi", "space_group": "P6_3mc", "property": "refractive index and optical absorption", "method": {"name": "r²SCAN+rVV10 by independent particles, moved to HSE06's gap, without excitons, local fields, phonons or spin–orbit coupling", "program": "dft", "known_error": "In our tests on 54 crystals with direct gaps over 1.2 eV, it missed the refractive index measured below the gap by 3% on average, while Abbe numbers were about a quarter too high, and absorption near the edge was often only half the measured."}, "notes": ["Coordinates of k are in the reciprocal axes of the conventional cell.", "The remaining notes are on the crystal's structure and ground state.", "Without spin–orbit coupling, the gap in r²SCAN+rVV10 of a compound of Pb, Bi or Po can be far wider than the real one, as it is in PbTe and Bi₂Te₃.", "With spin–orbit coupling a gap in r²SCAN+rVV10 is usually too narrow, so it needn't be nearer the real one than the gap without."], "caution": "Some of these results are doubtful; see the notes after them.", "values": {"refractive_index_at_long_wavelengths": 3.9, "electronic_permittivity": 15.2, "refractive_index_at_589_nm": 4.29, "refractive_index_at_589_nm_by_polarisation": {"across c": 4.8, "along c": 3.04}, "birefringence_at_long_wavelengths": 0.411, "birefringence_at_589_nm": 1.761, "abbe_number": null, "onset_of_direct_absorption_at_1_per_μm_eV": 0.25, "onset_above_band_gap_eV": 0.11, "onset_of_direct_absorption_at_10_per_μm_eV": 1.4, "direct_absorption_at_589_nm_per_μm": 42, "efficiency_of_an_ideal_solar_cell_0.5_μm_thick_by_direct_absorption_percent": 0.4}, "structure": {"cell": {"a": 4.489, "c": 12.977}, "sites": [["K", "2b", "1/3", "2/3", 0], ["Sn", "2a", 0, 0, 0.1946], ["Bi", "2b", "1/3", "2/3", 0.3083]], "relaxed_in": "r²SCAN+rVV10", "starting_structure": "a calculated one from the Alexandria database"}, "ground_state": {"method": "r²SCAN+rVV10", "program": "dft", "energy_above_hull_meV_per_atom": 0, "magnetic_order": "none"}, "notes_on_the_results": {"notes": ["Every transition is moved up by 0.03 eV, which makes the least direct gap 0.25 eV, as in HSE06. The band gap in HSE06 is 0.14 eV, and without phonons nothing is absorbed between the two.", "The transition across r²SCAN+rVV10's least direct gap, at a point near k = (0.03, 0.01, 0), is allowed: its Kane energy 2|p|²/m is 2.50 eV, as a mean over polarisations (1.9 across c and 3.7 along c).", "The polarisations' onsets lie close together: their spread, from where one reaches 1 per μm to where all do, is 0.01 eV.", "Up to 7 eV, the mean ε₂, smoothed by 0.1 eV, has peaks of 3.1 at 0.4 eV, 16 at 2.2 eV and 19 at 3.0 eV.", "Light of 589 nm lies above the direct gap, so the index there is the real part of a complex one, which we haven't tested and which can change fast with the wavelength. The mean index doesn't rise from 656 nm to 486, where it is 4.33 and 3.35, so it has no Abbe number.", "Sunlight (AM1.5G) offers 69.0 mA/cm² above the band gap of 0.14 eV, of which a film 500 nm thick on a mirror, with no reflection at its front, absorbs 65.3 by direct transitions. With only the radiative loss of a perfect absorber with that gap, a film's efficiency would be 0.4%.", "Spin–orbit coupling may invert these bands, which would make this spectrum's edge false.", "The onsets share the error of HSE06's gap. In our tests on 27 semiconductors to which it gave under 1 eV, HSE06 missed the measured gap by 0.2 eV on average."]}, "run_times": {"this_property": ["HSE06 single point with band energies, 5 runs (6 atoms, 108 k-points): from 26 s (bands at 3 k-points) to 77 s (bands at 13 k-points) on 16 vCPUs (Intel Xeon), summing to 5.0 min.", "r²SCAN+rVV10 single point with independent-particle optics (6 atoms, 192 k-points, 77 bands, k·p interpolation between the k-points): 58 s on 4 vCPUs (Intel Xeon).", "r²SCAN+rVV10 single point with independent-particle optics (6 atoms, 192 k-points, 1 k-point for the optics, 9 empty bands): 25 s on 4 vCPUs (Intel Xeon).", "Together these used 86 vCPU-minutes."]}}